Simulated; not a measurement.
{"formula": "Ba2Eu2BiAsO", "space_group": "I4mm", "property": "electric field gradients and quadrupole couplings", "method": {"name": "r²SCAN+rVV10", "program": "dft", "known_error": "In our tests on 74 crystals, none a known magnet or with a U, 83 quadrupole couplings lay typically 10% from the measured ones, but small ones can be far off, and in four salts with nearly degenerate d orbitals Fe's Mössbauer splittings were mostly 1.6 to 3 times too large."}, "notes": ["The gradients are for atoms at rest. Vzz is the tensor's principal value of largest size. A coupling is the size of eQVzz/h, for the isotope's tabulated quadrupole moment Q (Stone, IAEA, INDC(NDS)-0833, 2021, and for Bi arXiv:2503.19488). A site's number counts its element's sites in the structure's order. The gradients are calculated with harder PAW data than usual, which can change the gradients at elements other than Bi by about a tenth.", "Spin–orbit coupling is left out, which can move the gradients at and beside Eu and Bi. In our tests it moved some heavy elements' by next to nothing, and Bi's in Bi₂Se₃ by over half.", "We haven't compared a gradient at Eu with measurement, so the known error doesn't cover it.", "The gradients are those of the magnetic state, whose order, uneven filling of the orbitals or slight distortion can give a site a gradient or an asymmetry that the structure's symmetry forbids. Where it makes a site's atoms differ, the largest is given. An NQR line leaves out the hyperfine field of that order, which would split it.", "The remaining notes are on the crystal's structure and ground state.", "r²SCAN can make the volume of a compound of divalent Eu 5% too small."], "caution": "The crystal's structure or ground state is in some doubt; see the notes after the results.", "structure": {"cell": {"a": 4.92, "c": 17.592}, "sites": [["Ba", "2a", 0, 0, 0], ["Ba", "2a", 0, 0, 0.3428], ["Eu", "4b", 0, 0.5, 0.1594], ["Bi", "2a", 0, 0, 0.7957], ["As", "2a", 0, 0, 0.54], ["O", "2a", 0, 0, 0.1553]], "relaxed_in": "r²SCAN+rVV10", "starting_structure": "a calculated one from the Open Quantum Materials Database"}, "values": {"sites": {"Ba1": {"Vzz_1e21_V_per_m2": -6.31, "asymmetry": 0.0, "isotope": "137Ba", "quadrupole_coupling_size_MHz": 36.0, "highest_NQR_line_MHz": 18.0}, "Ba2": {"Vzz_1e21_V_per_m2": 4.16, "asymmetry": 0.0, "isotope": "137Ba", "quadrupole_coupling_size_MHz": 23.7, "highest_NQR_line_MHz": 11.9}, "Eu": {"Vzz_1e21_V_per_m2": -21.1, "asymmetry": 0.01, "isotope": "151Eu", "quadrupole_coupling_size_MHz": 461, "highest_NQR_line_MHz": 138}, "Bi": {"Vzz_1e21_V_per_m2": -2.43, "asymmetry": 0.0, "Vzz_axis": "along c (towards a neighbouring Ba)", "isotope": "209Bi", "quadrupole_coupling_size_MHz": 24.8, "highest_NQR_line_MHz": 4.13}, "As": {"Vzz_1e21_V_per_m2": -1.34, "asymmetry": 0.0, "isotope": "75As", "quadrupole_coupling_size_MHz": 10.1, "highest_NQR_line_MHz": 5.05}, "O": {"Vzz_1e21_V_per_m2": 2.15, "asymmetry": 0.0, "isotope": "17O", "quadrupole_coupling_size_MHz": 1.33, "highest_NQR_line_MHz": 0.4}}}, "ground_state": {"method": "r²SCAN+rVV10", "program": "dft", "energy_above_hull_meV_per_atom": 9, "magnetic_order": "ferromagnetic", "kind_of_order_is_decided_in_this_method": false}, "notes_on_the_results": {"notes": ["By Löwdin's projections, Bi's p orbital along the axis of Vzz holds 1.31 electrons, and the two across it 1.29 each on average. These counts move charge from anions to cations, so they compare only between sites with like neighbours, and to about 0.03 electron. In our tests an imbalance of under 0.2 electron followed the gradient poorly.", "At Ba1, Ba2, Eu, As and O, a coarser mesh of k-points may change the gradient by up to a quarter, or by 0.04 × 10²¹ V/m² where it is small.", "The remaining notes are on the crystal's structure and ground state.", "The magnetic order is undecided, since the lowest states are too close to rank with confidence.", "r²SCAN puts europium's filled 4f states too high, which often closes a gap, and then makes its magnetic order unreliable. In that functional the crystal's electrons nearly fill whole bands, so the real one may well be a semiconductor.", "Spin–orbit coupling takes the ground state's density of states at the Fermi level from 0.11 to 0.76 per eV per atom. So large a change may come from a sharp peak, and is then unreliable.", "r²SCAN+rVV10 can choose the wrong magnetic order in a metal."]}, "run_times": {"this_property": ["r²SCAN+rVV10 single point with electric field gradients, 2 runs (7 atoms, spin-polarised, 800 eV cutoff): 5.2 min (972 k-points) and 7.9 min (1,944 k-points) on 16 vCPUs (Intel Xeon).", "r²SCAN+rVV10 single point (7 atoms, 392 k-points, spin-polarised): 58 s on 16 vCPUs (Intel Xeon).", "Together these used 3.7 vCPU-hours."]}}